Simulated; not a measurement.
{"material": "amorphous SiO₂/largely crystalline HfO₂ with an oxide layer of 50% Eu and 50% Rb", "family": "dipole layers between amorphous silica and largely crystalline hafnia", "design": {"dopant": "Eu", "codopant": "Rb", "share": 50}, "added_cations_1e14_per_cm2": {"Eu": 3.63, "Rb": 3.63}, "method": "Learned potentials made this structure. NEP89 quenched the two films, and PET-MAD relaxed them, and then, with every mass set to 25 u, melted the middle of the stack at 5000 K, held it at 3200 K for 4.5 ps, cooled it to 1400 K in 9 ps and then to 100 K, and relaxed it. r²SCAN in VASP at 420 eV (PAW, Γ point, dipole correction) then relaxed it for up to 12 steps, towards 0.12 eV/Å. Atoms tagged 0 stayed where the potentials put them, and those tagged 2 moved as one body. A threshold shift is the vacuum step of a blank, which is the same stack with a layer of HfO₂, less this stack's. The learned potential is poor for open 4f shells, so it melted Y in place of Eu, and only the DFT relaxation tells the two apart. There Eu is trivalent, with its 4f electrons held in the core, so their levels are left out of the gap. Our DFT code has no PAW file of Eu, Gd or Yb with 4f in the core, so VASP calculated these cells. The undoped ones are our DFT code's.", "check_against_measurements": "This method missed its check: for six elements, differences between mean shifts were 0.32 V off, where 0.25 was allowed and predicting no change gives 0.44. That supports a large change's direction, and not its size. The other quantities are unchecked. No measured shift was compared for Eu. No measured shift was compared for Rb.", "limits": "There is no silicon channel, gate metal or fixed charge, and the layer was put at the interface by hand. The potentials have no explicit long-range electrostatics. PET-MAD's energies favour large dipoles more than r²SCAN's do, so it probably exaggerates differences between layers. The slab's free faces can set its gap. The melt's height is fixed by an assumed volume for each oxide, which the added thickness mostly repeats.", "note": "This is one small glass. Its step scatters from glass to glass by 0.6 to 1.2 V, depending on the layer, so only the mean of many is a prediction. A state's shares are of its weight inside VASP's PAW spheres, and another division would give other shares.", "zero_of_the_shifts": "The blank only adds HfO₂ to HfO₂, which should shift nothing, yet its vacuum step lies 0.26 ± 0.05 V from that of the stack with no layer, for an unknown cause. So the zero of these shifts is unsure by about that much, and those from the blank were mostly more negative than the measured ones.", "threshold_shift_of_all_cells_V": {"mean": -1.35, "standard_error": 0.097, "cells": 124, "mean_from_the_stack_with_no_layer": -1.085}, "r2SCAN": {"vacuum_step_hafnia_less_silica_eV": -0.461, "slab_gap_eV": 4.052, "highest_filled_state_shares": {"O": 0.94, "Si": 0.0, "Hf": 0.06, "Rb": 0.0, "Eu": 0.0}, "lowest_empty_state_shares": {"O": 0.29, "Si": 0.12, "Hf": 0.05, "Rb": 0.06, "Eu": 0.48}, "threshold_shift_V": -0.455, "largest_force_left_eV_per_angstrom": 0.298, "dopants": {"Eu": {"effective_coordination_number": 4.86, "oxygen_bond_angstrom": 2.306, "share_of_its_oxygens_on_Si": 0.53, "share_of_its_oxygens_on_Hf": 0.47}, "Rb": {"effective_coordination_number": 5.33, "oxygen_bond_angstrom": 2.921, "share_of_its_oxygens_on_Si": 0.65, "share_of_its_oxygens_on_Hf": 0.41}}, "Si_O_Si_bridges": 43, "oxygens_on_one_Si": 10, "O_O_bonds": 0}, "structure_from_the_learned_potentials": {"cell_angstrom": [10.5, 10.5, 30.0], "elements": "O O O O O O O O O O Si O O Si O Si O Si Si Si O O Si O Si Si O O O O O O O O O Si Si Si Si O O O O Si Si Si Si O O O O O O Si O Si Si Si O Si Si O O O Si O O O O O O O O O Hf O O Hf O O O O Hf Hf O Hf Hf O O O O O O O Hf Hf Hf O O O Hf O O O O Hf O O O O O Hf Hf O O O O Hf O O O Hf Hf O O Hf Hf O O O Hf O Hf O O Hf Hf O Hf O Hf O O O Rb O O Eu Eu Eu Rb O Rb O O O O O Rb Eu", "tags": "1111110101100110011011001100011111101000000011001010110101000101010000002122121222221111211211111221122111122212122222112121221122222111112122111111111111111111", "positions_angstrom": [[1.163, 6.506, 10.169], [2.597, 7.672, 12.081], [9.661, 9.763, 11.269], [0.185, 2.137, 11.76], [9.935, 5.234, 11.605], [7.892, 5.072, 19.026], [4.453, 9.65, 7.048], [9.455, 1.138, 14.175], [8.537, 1.467, 6.6], [9.011, 7.388, 10.612], [2.477, 6.364, 11.153], [7.376, 3.233, 5.287], [0.946, 4.693, 7.289], [3.298, 3.588, 12.158], [5.603, 0.601, 11.07], [6.876, 3.673, 9.21], [5.668, 2.308, 6.812], [5.517, 1.75, 12.347], [1.344, 2.039, 10.589], [7.638, 4.477, 6.328], [7.357, 4.569, 10.412], [7.027, 2.074, 9.579], [7.037, 1.801, 6.072], [3.736, 7.984, 9.107], [1.664, 4.108, 14.518], [10.371, 10.233, 9.854], [4.227, 7.091, 6.701], [0.634, 2.072, 6.88], [2.06, 8.692, 7.182], [1.46, 0.33, 13.325], [2.337, 4.804, 11.704], [3.96, 6.001, 10.532], [5.002, 8.786, 13.271], [2.72, 2.243, 11.434], [8.77, 4.962, 13.881], [10.15, 5.696, 7.312], [9.046, 8.347, 11.901], [1.544, 3.213, 7.618], [5.978, 0.838, 9.459], [6.539, 0.26, 5.695], [0.088, 8.867, 9.014], [5.784, 6.479, 8.677], [7.687, 3.846, 7.826], [4.573, 2.698, 7.938], [6.075, 7.9, 12.451], [4.879, 7.096, 9.83], [0.469, 8.68, 7.432], [9.09, 5.178, 6.187], [5.713, 8.007, 10.849], [5.279, 3.87, 8.852], [4.474, 1.029, 13.317], [10.352, 9.984, 6.656], [1.334, 0.42, 10.222], [0.295, 1.482, 13.348], [9.738, 0.863, 8.787], [9.97, 5.766, 13.182], [5.798, 6.813, 7.07], [10.057, 6.188, 10.269], [4.536, 1.378, 8.894], [9.944, 0.983, 7.186], [3.575, 8.362, 7.518], [7.577, 8.64, 12.528], [6.461, 5.6, 6.241], [3.117, 3.783, 13.778], [6.073, 9.755, 6.911], [4.904, 3.324, 11.927], [9.519, 5.755, 8.806], [6.605, 8.215, 6.759], [3.15, 3.108, 7.277], [6.627, 10.364, 8.327], [1.504, 2.949, 9.206], [10.481, 7.232, 6.915], [4.701, 1.296, 22.896], [9.848, 7.443, 13.052], [1.199, 8.017, 24.286], [1.196, 9.271, 22.702], [0.754, 2.797, 14.308], [6.448, 5.432, 23.185], [1.57, 4.879, 18.864], [1.201, 6.545, 22.898], [6.447, 4.058, 24.655], [8.195, 9.273, 22.703], [9.948, 5.434, 23.185], [4.701, 2.765, 24.287], [1.261, 10.322, 19.028], [1.363, 3.912, 20.661], [6.384, 6.489, 19.441], [8.53, 2.257, 19.603], [8.198, 6.548, 22.895], [10.233, 1.562, 17.192], [2.991, 2.659, 20.704], [1.202, 4.02, 22.706], [6.484, 10.427, 20.963], [7.114, 1.813, 17.187], [1.055, 3.32, 17.519], [1.2, 8.96, 20.524], [6.582, 1.304, 19.098], [2.95, 1.618, 24.713], [2.948, 4.059, 24.664], [8.197, 10.289, 18.923], [8.171, 9.002, 20.512], [9.944, 1.619, 24.713], [2.951, 6.869, 24.713], [6.384, 5.206, 21.08], [4.779, 2.423, 18.919], [3.041, 6.514, 19.404], [9.868, 4.197, 16.973], [6.448, 9.309, 24.661], [8.199, 1.301, 22.887], [4.699, 6.548, 22.894], [2.997, 10.417, 21.016], [9.946, 0.183, 23.186], [4.726, 3.765, 20.492], [6.447, 6.866, 24.712], [9.949, 6.869, 24.711], [4.705, 9.272, 22.7], [4.696, 4.02, 22.704], [2.948, 0.183, 23.185], [0.69, 2.491, 19.489], [4.694, 7.683, 18.95], [1.198, 1.296, 22.902], [3.114, 1.17, 19.255], [4.7, 8.017, 24.285], [6.416, 7.89, 20.886], [2.949, 9.31, 24.654], [8.199, 2.767, 24.282], [8.059, 3.892, 20.595], [2.471, 1.827, 17.492], [8.199, 4.025, 22.7], [6.453, 1.616, 24.71], [8.198, 8.017, 24.286], [9.947, 4.06, 24.657], [6.451, 0.18, 23.185], [2.962, 5.231, 21.049], [2.104, 4.319, 16.041], [4.739, 9.135, 20.544], [9.926, 0.888, 19.111], [9.941, 7.879, 20.638], [1.199, 2.769, 24.29], [4.702, 5.187, 19.04], [2.95, 5.431, 23.19], [9.944, 9.31, 24.658], [6.414, 2.68, 20.725], [9.979, 4.893, 20.898], [4.602, 2.654, 16.044], [4.756, 10.451, 18.982], [0.903, 5.443, 13.933], [7.13, 4.461, 12.472], [3.253, 9.932, 12.357], [8.817, 2.606, 15.971], [7.024, 10.334, 14.702], [6.874, 2.271, 13.018], [1.238, 10.047, 16.152], [6.141, 6.367, 12.94], [9.953, 10.426, 21.003], [8.015, 7.604, 18.912], [1.347, 7.512, 18.884], [2.983, 7.903, 20.847], [3.775, 6.657, 14.584], [9.849, 6.328, 19.032]]}, "structure_after_r2SCAN": {"cell_angstrom": [10.5, 10.5, 30.0], "elements": "O O O O O O O O O O Si O O Si O Si O Si Si Si O O Si O Si Si O O O O O O O O O Si Si Si Si O O O O Si Si Si Si O O O O O O Si O Si Si Si O Si Si O O O Si O O O O O O O O O Hf O O Hf O O O O Hf Hf O Hf Hf O O O O O O O Hf Hf Hf O O O Hf O O O O Hf O O O O O Hf Hf O O O O Hf O O O Hf Hf O O Hf Hf O O O Hf O Hf O O Hf Hf O Hf O Hf O O O Rb O O Eu Eu Eu Rb O Rb O O O O O Rb Eu", "tags": "1111110101100110011011001100011111101000000011001010110101000101010000002122121222221111211211111221122111122212122222112121221122222111112122111111111111111111", "positions_angstrom": [[1.146, 6.48, 10.186], [2.619, 7.563, 12.099], [9.668, 9.77, 11.255], [0.254, 2.139, 11.684], [9.87, 5.223, 11.6], [7.938, 4.672, 18.477], [4.453, 9.65, 7.048], [9.491, 1.068, 13.943], [8.537, 1.467, 6.6], [9.003, 7.394, 10.612], [2.482, 6.284, 11.139], [7.376, 3.233, 5.287], [0.946, 4.693, 7.289], [3.394, 3.515, 11.996], [5.656, 0.567, 11.07], [6.876, 3.673, 9.21], [5.668, 2.308, 6.812], [5.598, 1.71, 12.368], [1.405, 1.997, 10.534], [7.638, 4.477, 6.328], [7.387, 4.615, 10.358], [7.022, 2.081, 9.583], [7.037, 1.801, 6.072], [3.736, 7.984, 9.107], [1.774, 4.059, 14.345], [10.372, 10.234, 9.843], [4.227, 7.091, 6.701], [0.634, 2.072, 6.88], [2.06, 8.692, 7.182], [1.525, 0.281, 13.189], [2.362, 4.667, 11.51], [3.984, 5.98, 10.52], [5.022, 8.758, 13.278], [2.821, 2.139, 11.323], [8.844, 4.984, 13.938], [10.15, 5.696, 7.312], [9.064, 8.359, 11.899], [1.544, 3.213, 7.618], [5.978, 0.838, 9.459], [6.539, 0.26, 5.695], [0.088, 8.867, 9.014], [5.784, 6.479, 8.677], [7.687, 3.846, 7.826], [4.573, 2.698, 7.938], [6.098, 7.893, 12.452], [4.883, 7.095, 9.833], [0.469, 8.68, 7.432], [9.09, 5.178, 6.187], [5.704, 8.017, 10.853], [5.279, 3.87, 8.852], [4.518, 1.006, 13.302], [10.352, 9.984, 6.656], [1.358, 0.387, 10.155], [0.368, 1.43, 13.226], [9.738, 0.863, 8.787], [10.014, 5.769, 13.169], [5.798, 6.813, 7.07], [10.037, 6.187, 10.27], [4.536, 1.378, 8.894], [9.944, 0.983, 7.186], [3.575, 8.362, 7.518], [7.594, 8.63, 12.529], [6.461, 5.6, 6.241], [3.215, 3.762, 13.598], [6.073, 9.755, 6.911], [5.0, 3.241, 11.803], [9.519, 5.755, 8.806], [6.605, 8.215, 6.759], [3.15, 3.108, 7.277], [6.627, 10.364, 8.327], [1.504, 2.949, 9.206], [10.481, 7.232, 6.915], [4.848, 0.927, 22.362], [9.891, 7.444, 13.03], [1.346, 7.648, 23.752], [1.344, 8.902, 22.169], [0.854, 2.732, 14.202], [6.595, 5.064, 22.652], [1.726, 4.54, 18.431], [1.348, 6.176, 22.364], [6.594, 3.689, 24.122], [8.342, 8.904, 22.169], [10.096, 5.065, 22.652], [4.848, 2.396, 23.754], [1.393, 10.001, 18.526], [1.509, 3.564, 20.169], [6.514, 6.132, 18.924], [8.673, 1.883, 19.197], [8.346, 6.179, 22.362], [10.321, 1.349, 16.763], [3.124, 2.315, 20.187], [1.349, 3.651, 22.172], [6.625, 10.071, 20.45], [7.201, 1.556, 16.852], [1.182, 2.969, 17.101], [1.337, 8.6, 19.988], [6.707, 0.955, 18.716], [3.098, 1.249, 24.18], [3.096, 3.69, 24.13], [8.352, 9.93, 18.413], [8.336, 8.612, 19.972], [10.091, 1.25, 24.179], [3.098, 6.5, 24.18], [6.52, 4.867, 20.562], [4.919, 2.041, 18.491], [3.174, 6.155, 18.901], [10.04, 4.058, 16.727], [6.595, 8.94, 24.127], [8.346, 0.932, 22.354], [4.846, 6.179, 22.36], [3.149, 10.058, 20.491], [10.094, -0.186, 22.653], [4.854, 3.423, 19.996], [6.595, 6.498, 24.179], [10.096, 6.5, 24.178], [4.852, 8.903, 22.167], [4.843, 3.652, 22.171], [3.096, -0.186, 22.652], [0.823, 2.14, 19.023], [4.829, 7.32, 18.429], [1.345, 0.927, 22.369], [3.255, 0.813, 18.772], [4.848, 7.648, 23.752], [6.563, 7.545, 20.349], [3.096, 8.941, 24.121], [8.346, 2.398, 23.748], [8.19, 3.559, 20.084], [2.626, 1.537, 17.021], [8.346, 3.656, 22.166], [6.6, 1.247, 24.177], [8.345, 7.649, 23.753], [10.094, 3.692, 24.123], [6.598, -0.188, 22.651], [3.125, 4.873, 20.548], [2.247, 4.256, 15.849], [4.874, 8.761, 20.023], [10.055, 0.556, 18.645], [10.097, 7.538, 20.057], [1.346, 2.4, 23.756], [4.828, 4.819, 18.51], [3.097, 5.062, 22.657], [10.091, 8.941, 24.124], [6.545, 2.355, 20.257], [10.1, 4.52, 20.367], [4.788, 2.715, 15.847], [4.893, 10.081, 18.474], [0.986, 5.392, 13.789], [7.221, 4.451, 12.453], [3.344, 9.923, 12.208], [8.807, 2.518, 15.643], [7.017, 10.008, 14.978], [6.911, 2.268, 13.107], [1.248, 9.678, 15.76], [6.172, 6.357, 12.93], [10.101, 10.061, 20.488], [8.13, 7.235, 18.369], [1.543, 7.195, 18.308], [3.119, 7.548, 20.325], [3.805, 6.664, 14.651], [10.005, 5.867, 18.358]]}, "run_times": ["melt and quench of 2 cells with the learned potential PET-MAD, 64 runs (160 atoms): 1,997 to 6,272 s each on 4 vCPUs (AMD EPYC, Intel Xeon).", "r²SCAN relaxation in VASP, 124 runs (160 atoms): 859 to 5,820 s each on 16 vCPUs (AMD EPYC, Intel Xeon).", "HSE06 single point in VASP, 4 runs (160 atoms): 1,174 to 1,704 s each on 16 vCPUs (AMD EPYC).", "r²SCAN relaxation in VASP, with no result as it passed its time limit: 24,004 s on 16 vCPUs (AMD EPYC)."]}